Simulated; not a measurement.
{"formula": "CrP4O12", "space_group": "P2_1", "property": "orbital make-up of the electronic states", "method": {"name": "r²SCAN+U (U = 1 eV on Cr), with Löwdin's projections of the states", "program": "our DFT code", "known_error": "In our tests on eleven compounds of Cr to Ni, VASP's U, which acts on other orbitals than our DFT code's, gave the d states 1 to 9 points more of the valence edge, in one made the lowest empty state another band's, and moved the d states' centre up by up to 0.4 eV and the anion's p down by up to 0.6 in the five where those were compared, while another choice of orbitals often changes a share by 10 to 60% of itself."}, "notes": ["Our DFT code projects the states on free atoms' orbitals, made orthogonal by Löwdin's method, and our own script averages over energy, so counts and shares are approximate.", "A shell's centre is the mean energy of the middle 80% of its filled states, over all its element's atoms, and its marks are the means around their 10% and 90% points. Its count includes its share of the bonds, so a formally empty shell has one too.", "Energies are from the valence-band top, and states are counted down to −12 eV. A shell may have gaps between its marks, so its centre is a mean and needn't be a level. Weight in a distant band can pull a mark far out, and the centre too.", "The U lowers the filled states of the shell that it acts on and raises the empty ones, so these figures depend on its size.", "The shares of the highest filled and the lowest empty state are means over any states that are degenerate with them. Those within 0.3 eV can differ, since a flatter band nearby can outweigh that state.", "The rest of the states lies in shells that aren't named, such as most elements' outer s, or in no orbital, as between the atoms. Most metals' empty p shells aren't projected on, so their neighbours' counts and shares take in part of that weight.", "The remaining notes are on the crystal's structure and ground state.", "r²SCAN+U can choose the wrong magnetic order, or give one to a crystal that really has none."], "caution": "Some of these results are doubtful; see the notes after them.", "values": {"filled_shells": {"Cr 3d": {"electrons_per_atom": 3.9, "centre_eV": -3.06, "lower_mark_eV": -6.6, "upper_mark_eV": -0.3}, "P 3p": {"electrons_per_atom": 1.1, "centre_eV": -6.07, "lower_mark_eV": -10.4, "upper_mark_eV": -1.6}, "O 2p": {"electrons_per_atom": 4.9, "centre_eV": -3.34, "lower_mark_eV": -7.8, "upper_mark_eV": -0.6}}, "shares_within_0.3_eV_of_the_valence_band_top_percent": {"O 2p": 82, "Cr 3d": 12, "P 3p": 2, "the rest": 3}, "shares_within_0.3_eV_of_the_conduction_band_bottom_percent": {"O 2p": 48, "Cr 3d": 47, "P 3p": 2, "the rest": 3}, "shares_of_the_highest_filled_state_percent": {"O 2p": 89, "Cr 3d": 6, "P 3p": 2, "the rest": 3}, "shares_of_the_lowest_empty_state_percent": {"Cr 3d": 48, "O 2p": 47, "P 3p": 1, "the rest": 3}, "other_spins_edge_below_the_valence_band_top_eV": 0.23, "other_spins_edge_above_the_conduction_band_bottom_eV": 2.22, "top_and_bottom_have_opposite_spins": false}, "structure": {"cell": {"a": 5.076, "b": 13.355, "c": 7.351, "beta": 101.32}, "sites": [["Cr", "2a", 0.0027, -0.0011, 0.0082], ["P", "2a", 0.2826, 0.5918, 0.364], ["P", "2a", 0.3788, 0.9476, 0.4013], ["P", "2a", 0.472, 0.363, 0.9313], ["P", "2a", 0.4756, 0.1359, 0.9434], ["O", "2a", 0.1308, 0.6819, 0.3876], ["O", "2a", 0.126, 0.5081, 0.2442], ["O", "2a", 0.1433, 0.9924, 0.2629], ["O", "2a", 0.1981, 0.378, 0.9765], ["O", "2a", 0.2055, 0.1213, 0.9932], ["O", "2a", 0.2956, 0.5791, 0.942], ["O", "2a", 0.3268, 0.8971, 0.5653], ["O", "2a", 0.3036, 0.923, 0.9592], ["O", "2a", 0.419, 0.5415, 0.553], ["O", "2a", 0.448, 0.7501, 0.0317], ["O", "2a", 0.4541, 0.378, 0.7165], ["O", "2a", 0.4595, 0.1143, 0.7303]], "relaxed_in": "r²SCAN+U (U = 1 eV on Cr)", "starting_structure": "a calculated one from the Materials Project"}, "ground_state": {"method": "r²SCAN+U", "program": "our DFT code", "energy_above_hull_meV_per_atom": 65, "magnetic_order": "ferromagnetic", "kind_of_order_is_decided_in_this_method": false}, "notes_on_the_results": {"notes": ["What a shell has below the lowest energy that is counted, as in the 2s bands of N, O and F, is left out, so its count can be short. That limit may run through a band here, so the marks and centres of P 3p may depend on it.", "The remaining notes are on the crystal's structure and ground state.", "The magnetic order is undecided, since the lowest states are too close to rank with confidence.", "The electrons with a U may settle in several states, and this is the lowest that a search found in this cell.", "In our tests on oxides of tetravalent or pentavalent Cr, so narrow a gap in r²SCAN with a U was typically a quarter of HSE06's. So it may be several times too narrow, though the only one that we could set against measurement was too wide."]}, "run_times": {"this_property": ["Our DFT code, r²SCAN+U single point with density of states (34 atoms, 72 k-points, 440-point k-mesh for the density of states, spin-polarised): 4.3 min on 16 vCPUs (AMD EPYC)."]}}